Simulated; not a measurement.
{"formula": "Zr3Fe", "space_group": "Immm", "property": "magnetocrystalline anisotropy and orbital moments", "method": {"name": "r²SCAN with spin–orbit coupling, in the projected form, by second variation, summed by tetrahedra", "program": "dft", "known_error": "On 20 ferromagnetic metals in our tests, given their measured structures and orders, it had the measured easy direction for 16 and the anisotropy constant within a factor of two for 10, but another order can reverse its sign. r²SCAN has no unique form for spins that can tilt. On 60 random magnets with small cells, in the DFT code but with smearing, older PAW data and coarser k-meshes, the spin–orbit part in its multicollinear form, which we trust less, differed from the projected form's by a median of 21%, and had the other sign for 6. In the projected form, second variation came within 10% of self-consistent runs for 56 of the 58 of those that had both."}, "notes": ["The anisotropy is for 0 K, and includes the dipolar energy. We haven't tested the orbital moments against measurements.", "An element's sites are numbered as they come in the structure.", "The remaining notes are on the crystal's structure and ground state.", "r²SCAN puts the magnetic metals Cr, Fe and Co too low in energy beside many of their compounds, so one that has been made can seem unstable, most of all where that element is among its competing phases.", "r²SCAN can give a metal moments that are too large, or that the real one lacks, and can choose the wrong order."], "caution": "The crystal's structure or ground state is in some doubt; see the notes after the results.", "structure": {"cell": {"a": 3.334, "b": 4.864, "c": 9.847}, "sites": [["Zr", "2a", 0, 0, 0], ["Zr", "4j", 0.5, 0, 0.2905], ["Fe", "2c", 0.5, 0.5, 0]], "relaxed_in": "r²SCAN", "starting_structure": "a guess, made by putting other elements into a known structure and scaling its cell"}, "values": {"anisotropy_constant_MJ_per_m3": 0.22, "anisotropy_energy_meV_per_magnetic_atom": 0.11, "easy_axis": "c", "hard_axis": "a", "direction_is_clear_of_the_k_point_error": true, "orbital_moments_μB": {"spins along c": {"Zr1": -0.022, "Zr2": -0.012, "Fe": 0.039}, "spins along b": {"Zr1": -0.015, "Zr2": -0.008, "Fe": 0.026}}}, "ground_state": {"method": "r²SCAN", "program": "dft", "energy_above_hull_meV_per_atom": 114, "magnetic_order": "antiferromagnetic"}, "notes_on_the_results": {"notes": ["In the calculated order, spins are parallel out to 4.86 Å, and opposed in all of the Fe–Fe pairs at 5.74 Å and in none at 5.90 Å. The real crystal's pattern can be another.", "Spin–orbit coupling is added to the collinear state by second variation. In r²SCAN the spin moments within atomic spheres are Zr1 ±0.36, Zr2 ±0.15, Fe ±1.69 μB. The magnetic atoms are taken to be those of Fe.", "The easiest direction is c. Spins along b cost 0.107 meV per magnetic atom more, and along a, the hardest, 0.135. The barrier between the first two is K = 0.215 MJ/m³, to within about 0.012 from the k-points and how they are summed.", "In meV per magnetic atom, the energy along b less that along c is made of +0.101 from spin–orbit coupling in second variation with smearing, +0.004 from removing the smearing and +0.002 from the dipolar fields between the atoms (without a sample's shape). Half the change in each element's spin–orbit energy is Zr +0.078, Fe +0.024. That splits what two elements cause together equally between them, and would add up to the first part if second order were exact.", "Orbital moments are means over a site's atoms, projected on orthogonalised (Löwdin) atomic orbitals, in second variation, and positive where parallel to the atom's spin.", "The dipolar part is summed over the spin density of the run without spin–orbit coupling. It leaves out each atom's field on itself, taking an atom to be all the points that lie nearest to it.", "In its projected form, r²SCAN sees the spin density only along the direction that is being tested, so a tilt of the spins away from that direction has no exchange field.", "The finest k-mesh has 2,048 points. The directions' energies are summed on it by tetrahedra, which have no smearing but converge more slowly with the k-mesh. The density, the spin and orbital moments and the elements' shares have a Gaussian smearing of 0.1 eV. The PAW data and the cutoff, of 561 eV, are the defaults of the DFT code.", "The remaining notes are on the crystal's structure and ground state.", "Another structure of this formula, a measured one (COD 1527778) in space group Cmcm, lies 34 meV per atom below the crystal."]}, "run_times": {"this_property": ["r²SCAN single point (8 atoms, 256 k-points, spin-polarised): 24 s on 4 vCPUs (Intel Xeon).", "NumPy and SciPy, dipolar sum over the spin density: 3 s on 4 vCPUs (Intel Xeon).", "r²SCAN single point with force-theorem magnetic anisotropy, continued from the converged state, 2 runs (8 atoms, 256 k-points, spin-polarised): 84 s and 5.0 min (2,048-point k-mesh for the non-self-consistent bands) on 4 vCPUs (Intel Xeon).", "Together these used 27 vCPU-minutes."]}}